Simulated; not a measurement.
{"material": "amorphous Sm₀.₆Ta₀.₄O₁.₉ on InP", "family": "amorphous insulators on silicon, germanium and other cubic channels", "design": {"channel": "InP", "host": "Sm", "guest": "Ta", "share": 0.4, "nitrogen": 0}, "what": "one periodic stack of amorphous Sm₀.₆Ta₀.₄O₁.₉ and InP(001), with two interfaces", "formula": "In48Sm28Ta18O99P40", "method": "A stack is periodic, with two abrupt interfaces on InP(001), and has no native oxide, interlayer, hydrogen or fixed charge. Both of the channel's faces end in In. The insulator has just enough extra anions to take the electrons of the faces' cut bonds. The insulator was melted and quenched between the faces by the learned potential PET-MAD, with every mass set to 25 u, under restraints that keep the channel whole, its back bonds free of anions, the anions apart and the film unpolarised. Then r²SCAN relaxed it for up to about eight steps at one k-point, with the channel's inner planes held, and lined up the two sides by the potentials at their atoms. The insulator's edges are medians over 6 cells of the glass alone, which PET-MAD quenched and r²SCAN relaxed. They are from PBE0 with 1/ε∞ of exact exchange, in one snapshot of PET-MAD's zero-point and 300 K vibrations. The channel's edges are HSE06's at r²SCAN's lattice, with the valence edge raised as spin–orbit coupling raises r²SCAN's. The code is our DFT code, but for the channel's lattice and spin–orbit shift and the glass's ε∞, which are VASP's.", "check_against_measurements": {"summary": "This method failed its check, against internal photoemission from one group on 12 channels and photoemission from seven groups on silicon. Between channels, a change in the insulator's conduction edge over the channel's valence edge was 0.68 eV off (root mean square), where 0.5 was allowed and predicting no change gives 0.70. A change of insulator was 0.69 eV off for electrons, against 0.64, and 0.87 for holes, against 0.92. Without silica, both were about twice as far off as predicting no change. Against internal photoemission, the conduction edges of insulators other than silica lay 0.5 eV too low on silicon, on average, and 0.5 eV too high on germanium. Barriers for holes were 0.7 eV too high on average, and Al₂O₃'s and HfO₂'s on silicon 0.9 to 2.3 eV too high. Nine of the alloy channels weren't compared, SiGe among them. The channel's gap, which the barrier for electrons subtracts, is unchecked, as are the density, the permittivity and the bonds.", "properties": {}}, "known_limit": "Where our DFT code holds a lanthanide's 4f shell in the core, it uses pslibrary's PAW files with an added f projector. That projector was set by agreement with VASP, so a repeat in VASP isn't wholly independent.", "caveats": ["The potential feels no long-range field, and it sets where the ions near the interface end up, and so the interface's dipole. Melting eight pairs again in r²SCAN moved their mean barriers by up to 0.7 eV, and the standard errors leave that out.", "A stack has a gap if r²SCAN gives it over 0.3 eV at its one k-point. The others are averaged in, and the mean is unsound if they are the majority.", "The learned potential treated Sm as Y. DFT has Sm with its 4f shell in the core, so the edges leave out any 4f levels.", "By our own rule, a cell is partly crystallised if its cations' strongest Bragg peak is over half a perfect crystal's. Glassy ones have 0.15 to 0.4 of it, and some lie between.", "The hybrid's gaps of these glasses can miss those of real films by about 2 eV either way. Silica's is 9.9 eV against a measured 8.9 (Afanas'ev and Stesmans, 2000)."], "this_stack": {"electron_barrier_ev": 1.855, "hole_barrier_ev": 2.642, "r2scan_gap_at_one_k_point_ev": 1.851}, "mean_of_all_stacks": {"electron_barrier_ev": 2.298, "hole_barrier_ev": 2.203, "percent_with_a_gap": 100.0}, "partly_crystallised": false, "strongest_bragg_peak_of_the_cations": 0.224, "mean_atom_of_the_channel_faces": {"bonds_to_insulator_anions": 2.438, "bonds_to_insulator_cations": 0.062, "bonds_along_the_face": 0.0, "share_with_under_four_bonds": 0.0}, "largest_force_left_ev_angstrom": 0.267, "quench_ps": 13.8, "structure_from_learned_potential": {"lattice_angstrom": [[11.81, 0.0, 0.0], [0.0, 11.81, 0.0], [0.0, 0.0, 32.447]], "sites_fractional": [["In", 0.0188, 0.0047, 0.4554], ["In", 0.2613, 0.2398, 0.4499], ["In", 0.0296, 0.526, 0.4597], ["In", 0.2393, 0.7532, 0.4648], ["In", 0.5623, 0.9999, 0.4513], ["In", 0.7355, 0.2483, 0.4538], ["In", 0.5136, 0.5325, 0.4497], ["In", 0.7514, 0.7543, 0.4724], ["P", 0.1412, 0.3861, 0.4108], ["P", 0.3964, 0.1111, 0.411], ["P", 0.133, 0.8735, 0.4103], ["P", 0.3675, 0.6429, 0.4109], ["P", 0.6207, 0.3825, 0.4097], ["P", 0.8747, 0.1287, 0.4115], ["P", 0.6539, 0.8595, 0.4058], ["P", 0.8753, 0.6289, 0.4176], ["In", 0.0047, 0.2568, 0.3672], ["In", 0.2544, 0.0004, 0.3645], ["In", 0.9981, 0.7488, 0.3669], ["In", 0.2567, 0.5081, 0.3635], ["In", 0.501, 0.2513, 0.3638], ["In", 0.7585, 0.0063, 0.3629], ["In", 0.5026, 0.7558, 0.3641], ["In", 0.7575, 0.506, 0.3661], ["P", 0.125, 0.125, 0.3185], ["P", 0.375, 0.375, 0.3185], ["P", 0.125, 0.625, 0.3185], ["P", 0.375, 0.875, 0.3185], ["P", 0.625, 0.125, 0.3185], ["P", 0.875, 0.375, 0.3185], ["P", 0.625, 0.625, 0.3185], ["P", 0.875, 0.875, 0.3185], ["In", 0.0, 0.0, 0.273], ["In", 0.25, 0.25, 0.273], ["In", 0.0, 0.5, 0.273], ["In", 0.25, 0.75, 0.273], ["In", 0.5, 0.0, 0.273], ["In", 0.75, 0.25, 0.273], ["In", 0.5, 0.5, 0.273], ["In", 0.75, 0.75, 0.273], ["P", 0.125, 0.375, 0.2275], ["P", 0.375, 0.125, 0.2275], ["P", 0.125, 0.875, 0.2275], ["P", 0.375, 0.625, 0.2275], ["P", 0.625, 0.375, 0.2275], ["P", 0.875, 0.125, 0.2275], ["P", 0.625, 0.875, 0.2275], ["P", 0.875, 0.625, 0.2275], ["In", 0.0, 0.25, 0.182], ["In", 0.25, 0.0, 0.182], ["In", 0.0, 0.75, 0.182], ["In", 0.25, 0.5, 0.182], ["In", 0.5, 0.25, 0.182], ["In", 0.75, 0.0, 0.182], ["In", 0.5, 0.75, 0.182], ["In", 0.75, 0.5, 0.182], ["P", 0.125, 0.125, 0.1365], ["P", 0.375, 0.375, 0.1365], ["P", 0.125, 0.625, 0.1365], ["P", 0.375, 0.875, 0.1365], ["P", 0.625, 0.125, 0.1365], ["P", 0.875, 0.375, 0.1365], ["P", 0.625, 0.625, 0.1365], ["P", 0.875, 0.875, 0.1365], ["In", 0.0065, 0.997, 0.0884], ["In", 0.2493, 0.2463, 0.0894], ["In", 0.0036, 0.4967, 0.092], ["In", 0.2494, 0.7511, 0.0894], ["In", 0.4967, 0.0019, 0.0894], ["In", 0.7494, 0.2472, 0.0894], ["In", 0.5057, 0.4946, 0.0916], ["In", 0.7462, 0.7521, 0.0911], ["P", 0.1158, 0.367, 0.0446], ["P", 0.3681, 0.1208, 0.0408], ["P", 0.1213, 0.8664, 0.0407], ["P", 0.3834, 0.6225, 0.0482], ["P", 0.6127, 0.3602, 0.0428], ["P", 0.8759, 0.122, 0.0408], ["P", 0.6135, 0.8671, 0.0451], ["P", 0.8771, 0.6234, 0.0486], ["In", 0.9748, 0.2635, 0.9926], ["In", 0.2529, 0.9815, 0.9914], ["In", 0.9996, 0.7249, 0.9933], ["In", 0.2588, 0.4903, 0.0059], ["In", 0.4747, 0.2492, 0.9866], ["In", 0.765, 0.9659, 0.0034], ["In", 0.4866, 0.7393, 0.991], ["In", 0.7573, 0.4879, 0.0094], ["O", 0.3058, 0.3692, 0.8768], ["Sm", 0.6359, 0.4538, 0.671], ["Sm", 0.8883, 0.2849, 0.7184], ["O", 0.7181, 0.2603, 0.8236], ["Sm", 0.9947, 0.806, 0.5275], ["Sm", 0.7769, 0.8495, 0.8316], ["Sm", 0.374, 0.6422, 0.6246], ["O", 0.0536, 0.2483, 0.5664], ["O", 0.8496, 0.4186, 0.777], ["O", 0.4947, 0.3565, 0.7982], ["O", 0.1538, 0.0385, 0.9383], ["O", 0.6666, 0.3121, 0.7348], ["Ta", 0.9283, 0.3264, 0.5364], ["O", 0.8728, 0.8955, 0.5786], ["O", 0.7458, 0.1538, 0.687], ["O", 0.3308, 0.2055, 0.51], ["Sm", 0.4934, 0.1541, 0.5411], ["O", 0.4708, 0.5104, 0.6518], ["Ta", 0.784, 0.0787, 0.9031], ["O", 0.2241, 0.6768, 0.7461], ["O", 0.2345, 0.1489, 0.8624], ["Ta", 0.5833, 0.7397, 0.7363], ["Sm", 0.3589, 0.5637, 0.7537], ["Ta", 0.8758, 0.4524, 0.633], ["O", 0.741, 0.7235, 0.7726], ["O", 0.6809, 0.5164, 0.8001], ["Sm", 0.3767, 0.3587, 0.641], ["Sm", 0.5152, 0.9651, 0.9282], ["Sm", 0.8573, 0.8319, 0.7286], ["O", 0.4112, 0.127, 0.9433], ["O", 0.6012, 0.8054, 0.9475], ["O", 0.365, 0.8596, 0.9655], ["O", 0.222, 0.6571, 0.6608], ["O", 0.1263, 0.9209, 0.8613], ["O", 0.0578, 0.3936, 0.7257], ["O", 0.0932, 0.675, 0.4889], ["Sm", 0.7839, 0.1779, 0.6175], ["O", 0.2781, 0.4416, 0.707], ["O", 0.111, 0.1523, 0.4658], ["O", 0.1503, 0.6166, 0.9818], ["O", 0.5101, 0.651, 0.7876], ["O", 0.4285, 0.9926, 0.5608], ["Sm", 0.2408, 0.2242, 0.9254], ["Ta", 0.7997, 0.5558, 0.75], ["O", 0.146, 0.6391, 0.8288], ["O", 0.8457, 0.1778, 0.5501], ["O", 0.4757, 0.3247, 0.5761], ["O", 0.188, 0.5498, 0.9041], ["O", 0.7317, 0.3494, 0.6298], ["Ta", 0.9833, 0.9098, 0.625], ["O", 0.5092, 0.1142, 0.7484], ["O", 0.2763, 0.4533, 0.8002], ["Ta", 0.5912, 0.1635, 0.7003], ["Ta", 0.0982, 0.0106, 0.7222], ["Sm", 0.0883, 0.1728, 0.6295], ["O", 0.8978, 0.8132, 0.6575], ["O", 0.34, 0.3633, 0.9664], ["O", 0.5215, 0.2857, 0.6733], ["O", 0.6445, 0.0766, 0.5839], ["O", 0.8545, 0.8352, 0.9772], ["Ta", 0.4056, 0.996, 0.7648], ["Sm", 0.2564, 0.9049, 0.5702], ["O", 0.6849, 0.9816, 0.8732], ["Sm", 0.4381, 0.463, 0.9153], ["O", 0.9371, 0.2996, 0.6497], ["Ta", 0.0308, 0.9334, 0.9104], ["O", 0.9234, 0.048, 0.9311], ["O", 0.0607, 0.4094, 0.8519], ["O", 0.6133, 0.4676, 0.8761], ["O", 0.0985, 0.8452, 0.7271], ["Sm", 0.1633, 0.1389, 0.5302], ["O", 0.9284, 0.6432, 0.7371], ["O", 0.7785, 0.9823, 0.7822], ["O", 0.6318, 0.8966, 0.5018], ["O", 0.2896, 0.9885, 0.7242], ["O", 0.8963, 0.4396, 0.575], ["O", 0.8969, 0.8547, 0.8881], ["O", 0.8136, 0.3453, 0.4962], ["Ta", 0.2728, 0.9968, 0.8495], ["O", 0.9461, 0.861, 0.7978], ["O", 0.9378, 0.0057, 0.7265], ["O", 0.0851, 0.8264, 0.5905], ["O", 0.6898, 0.0497, 0.9503], ["O", 0.4018, 0.6116, 0.9526], ["O", 0.7702, 0.2359, 0.9015], ["O", 0.846, 0.3791, 0.966], ["Sm", 0.8965, 0.3028, 0.8362], ["O", 0.4079, 0.4529, 0.4948], ["Sm", 0.7661, 0.0122, 0.533], ["O", 0.6731, 0.7109, 0.863], ["O", 0.0, 0.5379, 0.6479], ["O", 0.3013, 0.4771, 0.5889], ["Sm", 0.0977, 0.5744, 0.7019], ["O", 0.2903, 0.9003, 0.8006], ["O", 0.4841, 0.5974, 0.5643], ["O", 0.5973, 0.6575, 0.4826], ["O", 0.8216, 0.4613, 0.7001], ["O", 0.1104, 0.9657, 0.6619], ["O", 0.2326, 0.2625, 0.6609], ["O", 0.0899, 0.8162, 0.9404], ["Sm", 0.5169, 0.7656, 0.5287], ["O", 0.8261, 0.7111, 0.5309], ["Ta", 0.188, 0.3055, 0.7164], ["O", 0.3899, 0.0824, 0.8145], ["O", 0.2578, 0.2346, 0.7596], ["Ta", 0.7199, 0.4019, 0.9186], ["O", 0.7019, 0.5432, 0.9485], ["O", 0.3738, 0.9345, 0.8841], ["O", 0.5082, 0.8775, 0.7623], ["O", 0.6501, 0.5848, 0.7218], ["Ta", 0.6482, 0.358, 0.7897], ["O", 0.0353, 0.4021, 0.5041], ["O", 0.6763, 0.8218, 0.7024], ["O", 0.2007, 0.0706, 0.5903], ["Sm", 0.0048, 0.4774, 0.9228], ["O", 0.0765, 0.3066, 0.9431], ["O", 0.3634, 0.8319, 0.6256], ["O", 0.6278, 0.1325, 0.4899], ["O", 0.7596, 0.5701, 0.6309], ["O", 0.6113, 0.7973, 0.5883], ["O", 0.8857, 0.9188, 0.4884], ["O", 0.1213, 0.9504, 0.5165], ["Sm", 0.7722, 0.7281, 0.9308], ["Sm", 0.338, 0.2732, 0.8186], ["Sm", 0.7761, 0.7289, 0.5959], ["Ta", 0.577, 0.602, 0.8401], ["Ta", 0.1903, 0.4979, 0.8482], ["O", 0.08, 0.1712, 0.7049], ["O", 0.8981, 0.0859, 0.8491], ["O", 0.4361, 0.5972, 0.8645], ["Ta", 0.9237, 0.0409, 0.7923], ["O", 0.848, 0.4368, 0.8833], ["O", 0.5341, 0.0486, 0.669], ["O", 0.3345, 0.7889, 0.5174], ["O", 0.9261, 0.6287, 0.9438], ["O", 0.4461, 0.7095, 0.7069], ["O", 0.9348, 0.0641, 0.627], ["O", 0.9248, 0.1978, 0.7778], ["Sm", 0.2675, 0.8067, 0.6926], ["Sm", 0.1258, 0.7968, 0.794], ["Sm", 0.2495, 0.7041, 0.9362], ["O", 0.0957, 0.0264, 0.7815], ["Ta", 0.4197, 0.4592, 0.5515], ["Sm", 0.5263, 0.9425, 0.6146], ["O", 0.5805, 0.3381, 0.9409]]}, "structure_after_r2scan": {"lattice_angstrom": [[11.81, 0.0, 0.0], [0.0, 11.81, 0.0], [0.0, 0.0, 32.447]], "sites_fractional": [["In", 0.0352, 0.0296, 0.4588], ["In", 0.2864, 0.2634, 0.448], ["In", 0.0304, 0.5066, 0.4618], ["In", 0.2334, 0.7425, 0.4634], ["In", 0.5596, 0.0098, 0.4443], ["In", 0.7448, 0.2608, 0.4508], ["In", 0.5084, 0.532, 0.446], ["In", 0.7519, 0.717, 0.4627], ["P", 0.1454, 0.3889, 0.4096], ["P", 0.3972, 0.1159, 0.4091], ["P", 0.13, 0.8787, 0.4134], ["P", 0.3678, 0.6512, 0.4091], ["P", 0.6228, 0.3869, 0.407], ["P", 0.8854, 0.1376, 0.4115], ["P", 0.6624, 0.8607, 0.4068], ["P", 0.886, 0.6129, 0.4142], ["In", 0.0102, 0.2613, 0.366], ["In", 0.2526, 0.9996, 0.3651], ["In", 0.0014, 0.7521, 0.3672], ["In", 0.2586, 0.5123, 0.3628], ["In", 0.5043, 0.2541, 0.3623], ["In", 0.7666, 0.0114, 0.3637], ["In", 0.5087, 0.7616, 0.3637], ["In", 0.7581, 0.5051, 0.3635], ["P", 0.125, 0.125, 0.3185], ["P", 0.375, 0.375, 0.3185], ["P", 0.125, 0.625, 0.3185], ["P", 0.375, 0.875, 0.3185], ["P", 0.625, 0.125, 0.3185], ["P", 0.875, 0.375, 0.3185], ["P", 0.625, 0.625, 0.3185], ["P", 0.875, 0.875, 0.3185], ["In", 0.0, 0.0, 0.273], ["In", 0.25, 0.25, 0.273], ["In", 0.0, 0.5, 0.273], ["In", 0.25, 0.75, 0.273], ["In", 0.5, 0.0, 0.273], ["In", 0.75, 0.25, 0.273], ["In", 0.5, 0.5, 0.273], ["In", 0.75, 0.75, 0.273], ["P", 0.125, 0.375, 0.2275], ["P", 0.375, 0.125, 0.2275], ["P", 0.125, 0.875, 0.2275], ["P", 0.375, 0.625, 0.2275], ["P", 0.625, 0.375, 0.2275], ["P", 0.875, 0.125, 0.2275], ["P", 0.625, 0.875, 0.2275], ["P", 0.875, 0.625, 0.2275], ["In", 0.0, 0.25, 0.182], ["In", 0.25, 0.0, 0.182], ["In", 0.0, 0.75, 0.182], ["In", 0.25, 0.5, 0.182], ["In", 0.5, 0.25, 0.182], ["In", 0.75, 0.0, 0.182], ["In", 0.5, 0.75, 0.182], ["In", 0.75, 0.5, 0.182], ["P", 0.125, 0.125, 0.1365], ["P", 0.375, 0.375, 0.1365], ["P", 0.125, 0.625, 0.1365], ["P", 0.375, 0.875, 0.1365], ["P", 0.625, 0.125, 0.1365], ["P", 0.875, 0.375, 0.1365], ["P", 0.625, 0.625, 0.1365], ["P", 0.875, 0.875, 0.1365], ["In", 0.0042, 0.9988, 0.0897], ["In", 0.2438, 0.2523, 0.0891], ["In", 0.0064, 0.4918, 0.0914], ["In", 0.2473, 0.7523, 0.0906], ["In", 0.4953, 0.0035, 0.091], ["In", 0.7469, 0.2502, 0.0904], ["In", 0.5028, 0.4965, 0.0921], ["In", 0.746, 0.7517, 0.0921], ["P", 0.1056, 0.3584, 0.0414], ["P", 0.3685, 0.1247, 0.043], ["P", 0.1164, 0.8671, 0.0427], ["P", 0.3756, 0.6204, 0.0491], ["P", 0.6087, 0.3603, 0.0437], ["P", 0.8699, 0.1211, 0.0432], ["P", 0.6053, 0.8626, 0.0481], ["P", 0.8767, 0.6221, 0.0505], ["In", 0.9524, 0.2334, 0.9839], ["In", 0.2524, 0.9846, 0.9981], ["In", 0.9931, 0.7281, 0.9957], ["In", 0.245, 0.4938, 0.0073], ["In", 0.4726, 0.2517, 0.9885], ["In", 0.7556, 0.9652, 0.009], ["In", 0.4754, 0.7427, 0.9945], ["In", 0.7554, 0.4873, 0.0121], ["O", 0.2989, 0.3646, 0.8779], ["Sm", 0.5833, 0.4805, 0.663], ["Sm", 0.8623, 0.2779, 0.72], ["O", 0.6999, 0.2687, 0.8307], ["Sm", 0.997, 0.815, 0.522], ["Sm", 0.7474, 0.8646, 0.8316], ["Sm", 0.3079, 0.6093, 0.6039], ["O", 0.011, 0.2516, 0.572], ["O", 0.8178, 0.4147, 0.7763], ["O", 0.4919, 0.3817, 0.7988], ["O", 0.1492, 0.0394, 0.9431], ["O", 0.6561, 0.285, 0.7411], ["Ta", 0.9056, 0.3374, 0.537], ["O", 0.8643, 0.8928, 0.573], ["O", 0.7168, 0.1474, 0.6834], ["O", 0.3428, 0.2399, 0.5115], ["Sm", 0.5016, 0.1244, 0.535], ["O", 0.415, 0.4843, 0.633], ["Ta", 0.7797, 0.0675, 0.906], ["O", 0.1993, 0.6866, 0.7445], ["O", 0.2311, 0.1429, 0.8635], ["Ta", 0.5635, 0.7414, 0.7352], ["Sm", 0.3335, 0.5766, 0.7685], ["Ta", 0.8446, 0.4561, 0.6363], ["O", 0.7159, 0.7358, 0.7679], ["O", 0.6698, 0.5296, 0.8006], ["Sm", 0.3672, 0.2953, 0.6255], ["Sm", 0.5067, 0.968, 0.9275], ["Sm", 0.8369, 0.8402, 0.7247], ["O", 0.4079, 0.1296, 0.9452], ["O", 0.589, 0.8085, 0.9514], ["O", 0.3557, 0.8646, 0.9695], ["O", 0.1929, 0.646, 0.6563], ["O", 0.1101, 0.9295, 0.8645], ["O", 0.0352, 0.386, 0.7275], ["O", 0.0903, 0.6605, 0.4878], ["Sm", 0.7604, 0.1853, 0.6146], ["O", 0.2479, 0.4592, 0.7202], ["O", 0.1402, 0.1682, 0.4645], ["O", 0.1434, 0.6234, 0.9811], ["O", 0.5023, 0.6706, 0.7898], ["O", 0.4229, 0.9768, 0.5655], ["Sm", 0.2374, 0.2263, 0.9276], ["Ta", 0.7766, 0.5586, 0.7489], ["O", 0.1722, 0.6376, 0.8295], ["O", 0.815, 0.1981, 0.5423], ["O", 0.492, 0.3099, 0.5661], ["O", 0.1917, 0.5425, 0.9081], ["O", 0.6992, 0.3566, 0.6338], ["Ta", 0.9624, 0.9132, 0.6211], ["O", 0.4809, 0.115, 0.7455], ["O", 0.2529, 0.43, 0.8025], ["Ta", 0.5662, 0.1742, 0.6995], ["Ta", 0.0822, 0.0074, 0.7189], ["Sm", 0.0717, 0.1815, 0.6333], ["O", 0.8745, 0.8177, 0.653], ["O", 0.3354, 0.3664, 0.9695], ["O", 0.4964, 0.3044, 0.6787], ["O", 0.6378, 0.0645, 0.5822], ["O", 0.8444, 0.8352, 0.9829], ["Ta", 0.3776, 0.999, 0.7622], ["Sm", 0.2402, 0.9357, 0.5721], ["O", 0.6601, 0.9951, 0.8751], ["Sm", 0.4315, 0.4675, 0.9175], ["O", 0.9104, 0.3052, 0.6505], ["Ta", 0.0272, 0.9539, 0.9159], ["O", 0.9259, 0.0733, 0.9385], ["O", 0.0492, 0.42, 0.856], ["O", 0.6083, 0.479, 0.8793], ["O", 0.0601, 0.8445, 0.7218], ["Sm", 0.1584, 0.2042, 0.5319], ["O", 0.9074, 0.6456, 0.7403], ["O", 0.761, 0.9937, 0.7801], ["O", 0.5766, 0.9383, 0.5034], ["O", 0.2604, 0.9833, 0.7217], ["O", 0.8627, 0.4467, 0.5762], ["O", 0.8643, 0.9015, 0.8959], ["O", 0.8238, 0.3762, 0.4884], ["Ta", 0.2621, 0.9906, 0.8503], ["O", 0.9215, 0.864, 0.8001], ["O", 0.9185, 0.0192, 0.7257], ["O", 0.0736, 0.8324, 0.5894], ["O", 0.6902, 0.0437, 0.9535], ["O", 0.3977, 0.6253, 0.9517], ["O", 0.775, 0.2288, 0.9048], ["O", 0.8359, 0.3756, 0.9674], ["Sm", 0.8886, 0.2919, 0.844], ["O", 0.3947, 0.4223, 0.476], ["Sm", 0.7597, 0.0129, 0.5252], ["O", 0.6491, 0.7183, 0.8643], ["O", 0.966, 0.5487, 0.6474], ["O", 0.2715, 0.4065, 0.5701], ["Sm", 0.0762, 0.5714, 0.7038], ["O", 0.2682, 0.9011, 0.7996], ["O", 0.431, 0.5632, 0.5451], ["O", 0.5905, 0.6585, 0.4801], ["O", 0.8005, 0.466, 0.7004], ["O", 0.0921, 0.979, 0.6563], ["O", 0.2116, 0.2952, 0.6638], ["O", 0.0685, 0.8241, 0.9416], ["Sm", 0.4924, 0.772, 0.5252], ["O", 0.8257, 0.7156, 0.521], ["Ta", 0.178, 0.3152, 0.7207], ["O", 0.385, 0.0678, 0.816], ["O", 0.2552, 0.2238, 0.7587], ["Ta", 0.7142, 0.4012, 0.9218], ["O", 0.692, 0.54, 0.9526], ["O", 0.3529, 0.9161, 0.8861], ["O", 0.4755, 0.8805, 0.7546], ["O", 0.6298, 0.5866, 0.7213], ["Ta", 0.6476, 0.3618, 0.7915], ["O", 0.0424, 0.3827, 0.5089], ["O", 0.6409, 0.8269, 0.6959], ["O", 0.2295, 0.1328, 0.5932], ["Sm", 0.0007, 0.4799, 0.9269], ["O", 0.0619, 0.2965, 0.9409], ["O", 0.3537, 0.8054, 0.6226], ["O", 0.6404, 0.1402, 0.4812], ["O", 0.729, 0.5756, 0.6304], ["O", 0.6039, 0.7852, 0.5814], ["O", 0.8951, 0.9383, 0.4852], ["O", 0.1101, 0.9954, 0.5234], ["Sm", 0.7587, 0.7335, 0.9337], ["Sm", 0.3446, 0.2666, 0.8178], ["Sm", 0.7719, 0.719, 0.5881], ["Ta", 0.5642, 0.6024, 0.8406], ["Ta", 0.1891, 0.4901, 0.8522], ["O", 0.0738, 0.1698, 0.7062], ["O", 0.8872, 0.084, 0.8491], ["O", 0.414, 0.5829, 0.8579], ["Ta", 0.9108, 0.0427, 0.7913], ["O", 0.8371, 0.4408, 0.8858], ["O", 0.4961, 0.0796, 0.6614], ["O", 0.3002, 0.795, 0.5202], ["O", 0.9167, 0.6348, 0.9459], ["O", 0.4285, 0.6865, 0.7099], ["O", 0.9129, 0.0659, 0.6222], ["O", 0.9175, 0.2013, 0.7813], ["Sm", 0.2674, 0.7893, 0.6876], ["Sm", 0.103, 0.7969, 0.7922], ["Sm", 0.2438, 0.7181, 0.9328], ["O", 0.0779, 0.0155, 0.7793], ["Ta", 0.3974, 0.4087, 0.5352], ["Sm", 0.5232, 0.9242, 0.6197], ["O", 0.574, 0.3325, 0.9403]]}, "definitions": "The barrier for holes is the channel's valence edge less the insulator's, and that for electrons is the insulator's conduction edge less the channel's. By our own rule, the glass's valence edge passes over one filled level for every 20 anions, which in oxides usually puts it 0.2 to 0.7 eV under the highest, and with nitrogen can put it further. Its conduction edge passes over up to as many empty levels that are spread over fewer than ten atoms.", "run_times": ["r²SCAN and HSE06 on the channel's crystal in our DFT code (8 atoms): 28 s on 16 vCPUs (AMD EPYC).", "melt, quench and vibrations of the glass with PET-MAD, 6 runs (93 atoms): 1,386 to 1,501 s each on 4 vCPUs (AMD EPYC).", "r²SCAN relaxation of the glass in our DFT code, 6 runs (93 atoms): 155 to 933 s each on 16 vCPUs (AMD EPYC, Intel Xeon).", "levels of the glass in our DFT code, once with HSE06 and twice with dielectric-dependent PBE0, 6 runs (93 atoms): 198 to 243 s each on 16 vCPUs (AMD EPYC).", "melt and quench of the insulator on the channel with PET-MAD, 10 runs (233 atoms): 555 to 1,414 s each on 16 vCPUs (AMD EPYC, Intel Xeon).", "r²SCAN relaxation of the stack in our DFT code, 10 runs (233 atoms): 257 to 367 s each on 16 vCPUs (AMD EPYC)."]}